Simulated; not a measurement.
{"material": "amorphous Si₈₈Mg₁₂ oxynitride with 6% N", "family": "silicate glasses and oxynitrides", "design": {"base": "Si", "second": "Mg", "second_percent": 12, "third": null, "third_percent": 0, "fourth": null, "fourth_percent": 0, "nitrogen": 6}, "nominal_atomic_percent": {"Mg": 4.25, "N": 3.88, "O": 60.73, "Si": 31.15}, "method": "One cell of this glass, which learned potentials quenched from the melt and DFT then relaxed. One cell's values scatter about the glass's. Springs kept the hot anions from pairing. So fast a quench leaves more disorder than a real glass has, and the composition may really crystallise or unmix. VASP then calculated the cells in r²SCAN+rVV10 at one k-point, without spin. A cell counts as relaxed if no force is over 0.15 eV/Å. A learned potential proposes how the ions follow a strain or a field, and directions in which it slides are pinned. That can leave one cell's modulus a fifth too high. The moduli are Voigt's averages, an upper bound. Neighbours are counted within 1.32 times the cation's usual distance to its three nearest anions, and their means are over the cations. The mean bond length averages each kind of bond's median. The formation energy is from the elements' crystals and molecules, whose runs had their own cutoff and k-meshes, with no correction. The electrons' responses are plain r²SCAN's. The spectrum is of independent electrons on a finer mesh, with the empty bands raised by HSE06's shift. Tauc's line is fitted where α is 30,000 to 200,000 per cm, and no gap is given where it ends well below the cells' lowest transitions. The index is at 633 nm, from ε∞ in a finite field, with that spectrum's dispersion.", "check_against_measurements": {"summary": "Against measurements on dense films and bulk glasses of oxides and oxynitrides, this method's mean error, and its root-mean-square error in a change, were: density 1% low and 5% (45 cases); Young's modulus 18% low and 21% (29 cases); index 1% high and 3% (34 cases); dielectric constant κ 3% low and 37% (76 cases); Tauc gap 13% low and 23% (31 cases, and 1 with no value). Over amorphous materials of all sorts, they were 1% high and 2% for 50 bond lengths, and 1% high and 13% for 53 coordination numbers. No formation energy or thermal conductivity was compared.", "properties": {"density": {"bar": "met", "least_change_taken_as_resolved": "12%"}, "Young's modulus": {"bar": "missed, with an error in a change of 21% (23% among films), against a bar of 11% and 64% for predicting no change", "least_change_taken_as_resolved": "26%"}, "refractive index": {"bar": "missed, with an error in a change of 4.1% among films, against a bar of 3.5% and 19% for predicting no change", "least_change_taken_as_resolved": "7%"}, "dielectric constant κ": {"bar": "missed, with an error in a change of 37% (45% among films), against a bar of 15% and 90% for predicting no change", "least_change_taken_as_resolved": "57%"}, "Tauc gap": {"bar": "missed, with an error in a change of 23%, against a bar of 9% and 39% for predicting no change", "least_change_taken_as_resolved": "26%"}, "mean bond length": {"bar": "missed, with an error in a change of 2.7% among films, against a bar of 2% and 22% for predicting no change", "least_change_taken_as_resolved": "4%"}, "mean coordination number": {"bar": "missed, with an error in a change of 13% (15% among films), against a bar of 10% and 69% for predicting no change", "least_change_taken_as_resolved": "17%"}}}, "atoms_in_the_cell": {"Mg": 5, "N": 4, "O": 61, "Si": 31}, "density_g_per_cm3": 2.53, "youngs_modulus_gpa": 78.758, "mean_coordination": 3.972, "mean_bond_length_angstrom": 1.683, "formation_energy_ev_per_atom": -2.78, "static_dielectric_constant": 5.046, "refractive_index": 1.561, "tauc_gap_ev": 5.352, "bulk_modulus_gpa": 57.666, "shear_modulus_gpa": 30.949, "electronic_dielectric_constant": 2.405, "hse06_gap_between_levels_at_gamma_ev": 5.206, "failures": [], "structure_from_the_learned_potential": {"cubic_cell_side_angstrom": 11.014, "positions_angstrom": {"Mg": [[8.274, 7.017, 10.69], [6.802, 4.091, 9.43], [7.778, 9.852, 10.434], [5.717, 1.596, 10.561], [5.618, 10.041, 4.426]], "N": [[4.123, 10.385, 7.99], [1.349, 1.988, 2.895], [4.465, 6.211, 8.347], [9.624, 6.612, 1.099]], "O": [[7.689, 9.752, 5.027], [9.29, 4.024, 1.659], [0.465, 7.731, 2.599], [10.463, 4.866, 10.272], [6.064, 8.513, 8.722], [0.869, 4.768, 1.484], [2.279, 7.424, 9.376], [2.855, 8.133, 7.009], [6.527, 8.819, 3.067], [10.016, 2.42, 10.037], [4.549, 2.615, 3.667], [0.894, 8.513, 0.182], [10.04, 0.602, 3.262], [6.758, 10.645, 7.349], [1.488, 3.719, 5.871], [2.508, 6.634, 1.065], [9.134, 7.003, 7.445], [4.001, 4.171, 5.952], [9.582, 9.453, 1.603], [0.865, 0.813, 5.227], [2.705, 4.032, 10.808], [2.101, 5.762, 7.236], [5.069, 9.002, 5.839], [6.118, 2.61, 5.706], [7.125, 8.331, 0.551], [6.574, 4.359, 1.896], [8.716, 4.455, 8.428], [2.868, 0.333, 1.114], [3.289, 1.486, 9.748], [4.818, 9.309, 1.149], [8.151, 5.278, 3.763], [0.276, 0.296, 0.937], [9.084, 7.94, 3.535], [3.527, 1.641, 5.784], [8.738, 8.438, 9.507], [8.731, 0.852, 0.921], [2.556, 9.022, 2.263], [4.277, 10.901, 3.172], [2.814, 3.483, 8.213], [7.387, 5.154, 6.337], [2.766, 10.228, 5.608], [10.385, 2.767, 4.888], [10.883, 3.308, 7.786], [7.897, 2.762, 3.636], [5.426, 6.748, 1.864], [7.087, 7.262, 5.076], [5.461, 1.479, 1.401], [5.586, 5.304, 4.096], [10.013, 4.985, 6.113], [0.113, 8.557, 8.53], [1.995, 10.137, 9.607], [6.875, 6.088, 9.618], [6.032, 10.795, 9.909], [9.235, 9.647, 7.077], [8.768, 0.168, 9.462], [7.469, 2.451, 10.227], [3.792, 4.707, 2.061], [6.379, 0.787, 3.92], [8.269, 1.04, 5.811], [1.885, 0.782, 7.597], [5.05, 3.315, 9.738]], "Si": [[2.461, 4.998, 1.1], [10.357, 5.098, 0.922], [3.467, 3.156, 9.635], [5.151, 1.323, 2.898], [2.98, 6.885, 8.013], [8.738, 1.456, 10.349], [2.238, 0.671, 6.021], [9.558, 8.449, 8.155], [5.759, 6.96, 8.879], [5.72, 10.13, 8.494], [10.92, 3.644, 6.161], [5.965, 8.249, 1.608], [1.29, 8.677, 9.629], [6.998, 5.684, 4.834], [2.843, 0.219, 8.778], [8.82, 5.469, 7.082], [3.745, 9.385, 6.582], [8.018, 4.078, 2.673], [5.284, 5.232, 2.466], [10.086, 3.741, 9.14], [2.642, 4.306, 6.846], [0.144, 1.6, 4.01], [4.532, 2.8, 5.294], [7.273, 1.855, 4.816], [9.869, 0.038, 1.734], [1.629, 7.921, 1.498], [1.511, 0.982, 1.667], [8.063, 10.534, 6.432], [3.639, 10.125, 1.872], [9.927, 7.895, 2.135], [7.711, 8.397, 4.159]]}}, "structure_relaxed_by_dft": {"cubic_cell_side_angstrom": 10.993, "positions_angstrom": {"Mg": [[8.266, 7.01, 10.671], [6.79, 4.088, 9.408], [7.771, 9.847, 10.418], [5.723, 1.604, 10.544], [5.609, 10.028, 4.428]], "N": [[4.111, 10.371, 7.969], [1.331, 2.027, 2.859], [4.454, 6.188, 8.345], [9.6, 6.587, 1.11]], "O": [[7.67, 9.744, 5.028], [9.278, 3.994, 1.646], [0.467, 7.703, 2.619], [10.453, 4.856, 10.249], [6.048, 8.499, 8.71], [0.869, 4.752, 1.487], [2.277, 7.398, 9.385], [2.84, 8.12, 7.019], [6.515, 8.813, 3.066], [10.023, 2.404, 10.021], [4.55, 2.621, 3.659], [0.881, 8.491, 0.199], [10.006, 0.606, 3.246], [6.739, 10.625, 7.331], [1.484, 3.719, 5.844], [2.51, 6.623, 1.078], [9.11, 6.998, 7.436], [3.994, 4.176, 5.938], [9.566, 9.417, 1.612], [0.861, 0.824, 5.19], [2.696, 4.02, 10.783], [2.079, 5.749, 7.241], [5.054, 8.967, 5.826], [6.11, 2.601, 5.709], [7.115, 8.324, 0.545], [6.568, 4.354, 1.876], [8.703, 4.443, 8.414], [2.863, 0.343, 1.106], [3.269, 1.482, 9.727], [4.8, 9.293, 1.145], [8.141, 5.271, 3.754], [0.276, 0.278, 0.934], [9.068, 7.918, 3.549], [3.523, 1.636, 5.777], [8.736, 8.435, 9.502], [8.705, 0.81, 0.886], [2.54, 9.022, 2.27], [4.265, 10.889, 3.175], [2.808, 3.464, 8.185], [7.369, 5.143, 6.333], [2.751, 10.202, 5.584], [10.349, 2.771, 4.866], [10.86, 3.294, 7.756], [7.882, 2.757, 3.626], [5.417, 6.74, 1.864], [7.065, 7.251, 5.074], [5.463, 1.47, 1.398], [5.577, 5.282, 4.088], [9.996, 4.991, 6.101], [0.125, 8.536, 8.517], [1.994, 10.112, 9.604], [6.873, 6.076, 9.605], [6.025, 10.784, 9.896], [9.231, 9.629, 7.063], [8.745, 0.173, 9.396], [7.472, 2.459, 10.203], [3.791, 4.688, 2.053], [6.372, 0.786, 3.919], [8.272, 1.05, 5.811], [1.863, 0.763, 7.575], [5.046, 3.302, 9.71]], "Si": [[2.459, 4.985, 1.102], [10.34, 5.08, 0.923], [3.459, 3.148, 9.61], [5.148, 1.323, 2.896], [2.971, 6.866, 8.015], [8.732, 1.449, 10.306], [2.224, 0.668, 5.997], [9.549, 8.438, 8.144], [5.745, 6.945, 8.872], [5.703, 10.116, 8.481], [10.896, 3.644, 6.133], [5.956, 8.241, 1.606], [1.29, 8.653, 9.629], [6.985, 5.673, 4.827], [2.826, 0.215, 8.76], [8.803, 5.464, 7.074], [3.729, 9.362, 6.565], [8.009, 4.07, 2.659], [5.278, 5.221, 2.458], [10.08, 3.729, 9.121], [2.633, 4.304, 6.828], [0.135, 1.614, 3.977], [4.525, 2.8, 5.288], [7.269, 1.855, 4.813], [9.845, 0.021, 1.726], [1.625, 7.905, 1.516], [1.505, 1.005, 1.645], [8.059, 10.524, 6.432], [3.628, 10.117, 1.871], [9.91, 7.862, 2.15], [7.697, 8.389, 4.162]]}}, "run_times": ["melt and quench on the learned potential PET-MAD-S 1.6 (with VASP's single points, to correct its pressure), 6 runs (99 to 102 atoms): 6,789 to 7,470 s each on 4 vCPUs (AMD EPYC).", "r²SCAN+rVV10 relaxation in VASP, 6 runs (99 to 102 atoms): 205 to 809 s each on 16 vCPUs (AMD EPYC, Intel Xeon).", "r²SCAN response to a field in VASP, 4 runs (99 to 102 atoms): 1,165 to 1,761 s each on 16 vCPUs (AMD EPYC).", "r²SCAN response to a field in VASP (again, by damped steps, as the Born charges had missed their sum rule), 3 runs (99 to 101 atoms): 1,643 to 2,601 s each on 16 vCPUs (AMD EPYC).", "r²SCAN+rVV10 force constants in VASP, 4 runs (99 to 102 atoms): 596 to 728 s each on 16 vCPUs (AMD EPYC).", "r²SCAN+rVV10 elastic constants in VASP, 6 runs (99 to 102 atoms): 736 to 1,364 s each on 16 vCPUs (AMD EPYC, Intel Xeon).", "HSE06 levels in VASP, 4 runs (99 to 102 atoms): 162 to 194 s each on 16 vCPUs (AMD EPYC, Intel Xeon).", "r²SCAN optical spectrum in VASP, 4 runs (99 to 102 atoms): 315 to 796 s each on 16 vCPUs (AMD EPYC, Intel Xeon)."]}